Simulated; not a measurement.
{"formula": "Cu[B(OH)4]Cl", "space_group": "P4/n", "property": "magnetic ground state among collinear orders", "method": {"name": "r²SCAN+U (U = 3 eV on Cu)", "program": "dft", "known_error": "It can choose the wrong order, or give one to a crystal that really has none, and on three antiferromagnets of divalent Cu in our tests, r²SCAN with a U made the strongest coupling 1.3 to 1.9 times the measured one. Its competing phases and elements may have used one too. Put on one zero, their energies agreed within 0.13 meV per atom in nine of ten, but about one magnetic run in fifty ended in another state."}, "notes": ["The moments are spins alone, and a site's is that within a sphere whose radius is about 0.4 of its atom's shortest bond.", "In our tests on ten oxides and oxychlorides of divalent Cu, the gap in r²SCAN with a U missed measured ones by 0.4 eV on average, and was from 1.0 too narrow to 0.4 too wide."], "caution": "Some of these results are doubtful; see the notes after them.", "structure": {"origin_choice": 2, "cell": {"a": 6.151, "c": 5.623}, "sites": [["Cu", "2c", 0.25, 0.25, 0.1257], ["H", "8g", 0.0665, 0.5936, 0.2467], ["B", "2a", 0.25, 0.75, 0], ["O", "8g", 0.0634, 0.8047, 0.8487], ["Cl", "2c", 0.25, 0.25, 0.6442]], "relaxed_in": "r²SCAN+U (U = 3 eV on Cu)", "starting_structure": "a measured one from the Crystallography Open Database"}, "values": {"magnetic_order": "antiferromagnetic", "kind_of_order_is_decided_in_this_method": true, "net_moment_μB_per_formula_unit": 0.0, "site_moments_μB": {"Cu": [0.77, -0.77]}, "list_of_orders": [{"order": "the ground state's order (spins opposed in half of the Cu–Cu pairs at 4.57 Å, all at 5.62 Å and all at 6.15 Å)", "energy_meV_per_magnetic_atom": -6.0}, {"order": "spins opposed in half of the Cu–Cu pairs at 4.57 Å, none at 5.62 Å and all at 6.15 Å", "energy_meV_per_magnetic_atom": -5.9}, {"order": "spins opposed in half of the Cu–Cu pairs at 4.57 Å, all at 5.62 Å and half at 6.15 Å", "energy_meV_per_magnetic_atom": -3.1}, {"order": "spins opposed in half of the Cu–Cu pairs at 4.57 Å, none at 5.62 Å and half at 6.15 Å", "energy_meV_per_magnetic_atom": -3.1}, {"order": "parallel spins", "energy_meV_per_magnetic_atom": 0}]}, "ground_state": {"method": "r²SCAN+U", "program": "dft", "energy_above_hull_meV_per_atom": 1}, "notes_on_the_results": {"notes": ["By their coarse meshes of k-points, the list's energies can be several meV off.", "Spins are opposed in half of the Cu–Cu pairs at 4.57 Å and in all at 5.62 Å. The pairs that Cl bridges at over 140° are Cu–Cl–Cu at 5.62 Å (180°), all opposed.", "This is the lowest state found from nine collinear starts. The list's distances and energies, per Cu, are from rougher runs with fewer k-points, on the structure relaxed from parallel spins. With the two compared states relaxed and with the full k-points, this state lies 6.0 meV per Cu below parallel spins. The list leaves out further states, from −0.4 up.", "The electrons with a U may settle in several states, and this is the lowest that a search found in this cell."]}}